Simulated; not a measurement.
{"series": "Ions by the loss of X from CI2X, in the gas", "what_changes": "the ligand X", "about": "These values are gathered from the members' own records, and the series may have further members that aren't given here. A pair of members is compared in the methods that have both. The methods disagree on it if two put it in opposite orders, each by more than any stated margin, and it's otherwise too close to tell if one is within that margin. Signs are counted likewise. A percentage is null where the mean size is within the margin. Agreement between methods doesn't show that they're right.", "quantities": [{"quantity": "the threshold at 0 K of dissociative attachment, with the electron on what is lost, in eV", "methods_and_checks": ["A threshold is the least energy that an electron has to bring for the parts at rest, with no barrier or resonance calculated, and a negative one means that the step gives out energy. Single points in PySCF, in a triple-zeta basis with diffuse functions (quadruple zeta for CCSD(T)), on ωB97X-D3(BJ) structures, with a shared spin–orbit shift and, unless the value is vertical, zero-point energy. A member may never have been made. Each ion has the lowest form that any start reached. Other isomers weren't searched for, and may lie lower. Thresholds of attachment aren't checked against measurements."], "members": [{"member": "e⁻ + CHI2 → CI2 + H⁻ (X = H)", "ωB97M-V": 3.17, "PBE0-D3(BJ)": 3.36, "r²SCAN-D4": 3.21, "B2GP-PLYP-D3(BJ)": 3.34, "CCSD(T)": 3.08}, {"member": "e⁻ + CFI2 → CI2 + F⁻ (X = F)", "ωB97M-V": 1.04, "PBE0-D3(BJ)": 1.21, "r²SCAN-D4": 1.17, "B2GP-PLYP-D3(BJ)": 0.93, "CCSD(T)": 0.83}, {"member": "e⁻ + CClI2 → CI2 + Cl⁻ (X = Cl)", "ωB97M-V": -0.41, "PBE0-D3(BJ)": -0.23, "r²SCAN-D4": -0.37, "B2GP-PLYP-D3(BJ)": -0.4, "CCSD(T)": -0.55}, {"member": "e⁻ + CBrI2 → CI2 + Br⁻ (X = Br)", "ωB97M-V": -0.78, "PBE0-D3(BJ)": -0.61, "r²SCAN-D4": -0.76, "B2GP-PLYP-D3(BJ)": -0.72, "CCSD(T)": -0.9}, {"member": "e⁻ + CI3 → CI2 + I⁻ (X = I)", "ωB97M-V": -1.05, "PBE0-D3(BJ)": -0.88, "r²SCAN-D4": -1.05, "B2GP-PLYP-D3(BJ)": -0.92, "CCSD(T)": -1.13}], "agreement": {"margin": 0.05, "all methods": {"on_each_member's_sign": {"agree": 5, "disagree": 0}, "on_each_pair's_order": {"agree": 10, "disagree": 0}}, "PBE0-D3(BJ) against ωB97M-V": {"on_each_member's_sign": {"agree": 5, "disagree": 0}, "on_each_pair's_order": {"agree": 10, "disagree": 0}, "mean_difference": 0.176, "mean_absolute_difference_as_percent_of_the_mean_size": 13.6, "mean_absolute_difference_in_changes_between_members_as_percent_of_their_mean_size": 0.5}, "r²SCAN-D4 against ωB97M-V": {"on_each_member's_sign": {"agree": 5, "disagree": 0}, "on_each_pair's_order": {"agree": 10, "disagree": 0}, "mean_difference": 0.046, "mean_absolute_difference_as_percent_of_the_mean_size": 3.6, "mean_absolute_difference_in_changes_between_members_as_percent_of_their_mean_size": 2.7}, "B2GP-PLYP-D3(BJ) against ωB97M-V": {"on_each_member's_sign": {"agree": 5, "disagree": 0}, "on_each_pair's_order": {"agree": 10, "disagree": 0}, "mean_difference": 0.052, "mean_absolute_difference_as_percent_of_the_mean_size": 7.4, "mean_absolute_difference_in_changes_between_members_as_percent_of_their_mean_size": 6.6}, "CCSD(T) against ωB97M-V": {"on_each_member's_sign": {"agree": 5, "disagree": 0}, "on_each_pair's_order": {"agree": 10, "disagree": 0}, "mean_difference": -0.128, "mean_absolute_difference_as_percent_of_the_mean_size": 9.9, "mean_absolute_difference_in_changes_between_members_as_percent_of_their_mean_size": 3.0}}}, {"quantity": "the threshold at 0 K of dissociative ionisation, in eV", "methods_and_checks": ["A threshold is the least energy that an electron has to bring for the parts at rest, with no barrier or resonance calculated, and a negative one means that the step gives out energy. Single points in PySCF, in a triple-zeta basis with diffuse functions (quadruple zeta for CCSD(T)), on ωB97X-D3(BJ) structures, with a shared spin–orbit shift and, unless the value is vertical, zero-point energy. A member may never have been made. Each ion has the lowest form that any start reached. Other isomers weren't searched for, and may lie lower. The check that follows covers only the members that are marked as within it. On 16 measured thresholds of dissociative ionisation (of halomethanes, three hydrides and three carbonyls), ωB97M-V is off by a mean of 0.25 eV (2.1%), which passes the limit of 3% that was set beforehand, as do its trends."], "members": [{"member": "e⁻ + CHI2 → CI2⁺ + H + 2 e⁻ (X = H)", "ωB97M-V": 12.11, "PBE0-D3(BJ)": 11.95, "r²SCAN-D4": 11.86, "B2GP-PLYP-D3(BJ)": 11.86, "CCSD(T)": 11.95}, {"member": "e⁻ + CFI2 → CI2⁺ + F + 2 e⁻ (X = F)", "ωB97M-V": 12.56, "PBE0-D3(BJ)": 12.44, "r²SCAN-D4": 12.42, "B2GP-PLYP-D3(BJ)": 12.28, "CCSD(T)": 12.33}, {"member": "e⁻ + CClI2 → CI2⁺ + Cl + 2 e⁻ (X = Cl)", "ωB97M-V": 11.36, "PBE0-D3(BJ)": 11.31, "r²SCAN-D4": 11.16, "B2GP-PLYP-D3(BJ)": 11.12, "CCSD(T)": 11.13}, {"member": "e⁻ + CBrI2 → CI2⁺ + Br + 2 e⁻ (X = Br)", "ωB97M-V": 10.64, "PBE0-D3(BJ)": 10.67, "r²SCAN-D4": 10.54, "B2GP-PLYP-D3(BJ)": 10.52, "CCSD(T)": 10.51}, {"member": "e⁻ + CI3 → CI2⁺ + I + 2 e⁻ (X = I)", "ωB97M-V": 10.06, "PBE0-D3(BJ)": 10.1, "r²SCAN-D4": 9.92, "B2GP-PLYP-D3(BJ)": 10.0, "CCSD(T)": 9.96}], "agreement": {"margin": 0.05, "all methods": {"on_each_member's_sign": {"agree": 5, "disagree": 0}, "on_each_pair's_order": {"agree": 10, "disagree": 0}}, "PBE0-D3(BJ) against ωB97M-V": {"on_each_member's_sign": {"agree": 5, "disagree": 0}, "on_each_pair's_order": {"agree": 10, "disagree": 0}, "mean_difference": -0.052, "mean_absolute_difference_as_percent_of_the_mean_size": 0.7, "mean_absolute_difference_in_changes_between_members_as_percent_of_their_mean_size": 8.5}, "r²SCAN-D4 against ωB97M-V": {"on_each_member's_sign": {"agree": 5, "disagree": 0}, "on_each_pair's_order": {"agree": 10, "disagree": 0}, "mean_difference": -0.166, "mean_absolute_difference_as_percent_of_the_mean_size": 1.5, "mean_absolute_difference_in_changes_between_members_as_percent_of_their_mean_size": 5.6}, "B2GP-PLYP-D3(BJ) against ωB97M-V": {"on_each_member's_sign": {"agree": 5, "disagree": 0}, "on_each_pair's_order": {"agree": 10, "disagree": 0}, "mean_difference": -0.19, "mean_absolute_difference_as_percent_of_the_mean_size": 1.7, "mean_absolute_difference_in_changes_between_members_as_percent_of_their_mean_size": 8.8}, "CCSD(T) against ωB97M-V": {"on_each_member's_sign": {"agree": 5, "disagree": 0}, "on_each_pair's_order": {"agree": 10, "disagree": 0}, "mean_difference": -0.17, "mean_absolute_difference_as_percent_of_the_mean_size": 1.5, "mean_absolute_difference_in_changes_between_members_as_percent_of_their_mean_size": 5.6}}}, {"quantity": "the threshold at 0 K of dissociative attachment, with the electron on what remains, in eV", "methods_and_checks": ["A threshold is the least energy that an electron has to bring for the parts at rest, with no barrier or resonance calculated, and a negative one means that the step gives out energy. Single points in PySCF, in a triple-zeta basis with diffuse functions (quadruple zeta for CCSD(T)), on ωB97X-D3(BJ) structures, with a shared spin–orbit shift and, unless the value is vertical, zero-point energy. A member may never have been made. Each ion has the lowest form that any start reached. Other isomers weren't searched for, and may lie lower. Thresholds of attachment aren't checked against measurements."], "members": [{"member": "e⁻ + CHI2 → CI2⁻ + H (X = H)", "ωB97M-V": 1.72, "PBE0-D3(BJ)": 1.63, "r²SCAN-D4": 1.54, "B2GP-PLYP-D3(BJ)": 1.65, "CCSD(T)": 1.61}, {"member": "e⁻ + CFI2 → CI2⁻ + F (X = F)", "ωB97M-V": 2.17, "PBE0-D3(BJ)": 2.12, "r²SCAN-D4": 2.1, "B2GP-PLYP-D3(BJ)": 2.08, "CCSD(T)": 1.99}, {"member": "e⁻ + CClI2 → CI2⁻ + Cl (X = Cl)", "ωB97M-V": 0.97, "PBE0-D3(BJ)": 0.99, "r²SCAN-D4": 0.84, "B2GP-PLYP-D3(BJ)": 0.91, "CCSD(T)": 0.79}, {"member": "e⁻ + CBrI2 → CI2⁻ + Br (X = Br)", "ωB97M-V": 0.24, "PBE0-D3(BJ)": 0.35, "r²SCAN-D4": 0.21, "B2GP-PLYP-D3(BJ)": 0.31, "CCSD(T)": 0.18}, {"member": "e⁻ + CI3 → CI2⁻ + I (X = I)", "ωB97M-V": -0.34, "PBE0-D3(BJ)": -0.22, "r²SCAN-D4": -0.4, "B2GP-PLYP-D3(BJ)": -0.21, "CCSD(T)": -0.38}], "agreement": {"margin": 0.05, "all methods": {"on_each_member's_sign": {"agree": 5, "disagree": 0}, "on_each_pair's_order": {"agree": 10, "disagree": 0}}, "PBE0-D3(BJ) against ωB97M-V": {"on_each_member's_sign": {"agree": 5, "disagree": 0}, "on_each_pair's_order": {"agree": 10, "disagree": 0}, "mean_difference": 0.022, "mean_absolute_difference_as_percent_of_the_mean_size": 7.2, "mean_absolute_difference_in_changes_between_members_as_percent_of_their_mean_size": 8.9}, "r²SCAN-D4 against ωB97M-V": {"on_each_member's_sign": {"agree": 5, "disagree": 0}, "on_each_pair's_order": {"agree": 10, "disagree": 0}, "mean_difference": -0.094, "mean_absolute_difference_as_percent_of_the_mean_size": 8.6, "mean_absolute_difference_in_changes_between_members_as_percent_of_their_mean_size": 5.7}, "B2GP-PLYP-D3(BJ) against ωB97M-V": {"on_each_member's_sign": {"agree": 5, "disagree": 0}, "on_each_pair's_order": {"agree": 10, "disagree": 0}, "mean_difference": -0.004, "mean_absolute_difference_as_percent_of_the_mean_size": 7.7, "mean_absolute_difference_in_changes_between_members_as_percent_of_their_mean_size": 8.9}, "CCSD(T) against ωB97M-V": {"on_each_member's_sign": {"agree": 5, "disagree": 0}, "on_each_pair's_order": {"agree": 10, "disagree": 0}, "mean_difference": -0.114, "mean_absolute_difference_as_percent_of_the_mean_size": 10.5, "mean_absolute_difference_in_changes_between_members_as_percent_of_their_mean_size": 6.2}}}]}